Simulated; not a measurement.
{"material": "amorphous Ta₂O₅ on GaN", "family": "amorphous insulators on GaN and silicon carbide", "design": {"channel": "GaN", "host": "Ta", "guest": null, "share": 0.2, "nitrogen": 0}, "what": "one periodic stack of amorphous Ta₂O₅ and GaN(0001), with two interfaces", "formula": "Ga120Ta30H18N120O84", "method": "Quenched from the melt with the learned potential PET-MAD, and partly relaxed in r²SCAN with the channel's inner planes held. The barriers use this stack's line-up, HSE06 edges for the channel, and dielectric-dependent PBE0 edges for the vibrating glass. The channel is two mirrored halves, whose backs are capped with hydrogen and face each other across a gap.", "check_against_measurements": {"summary": "Barriers for holes were compared with 18 photoemission values from three groups, mostly of simple oxides on GaN. A change of insulator within one group's values was 0.63 eV off, against 1.03 eV for predicting no change, but among the metal oxides alone it was hardly better than predicting no change. Barriers for electrons failed the same check (1.6 eV off, no better than no change), and oxynitrides, the interface's own dipole and the other properties are unchecked.", "properties": {"barrier for holes": {"bar": "missed, with an error in a change of 0.63 eV, where 0.5 was allowed and predicting no change gives 1.03", "least_change_taken_as_resolved": "0.65 eV"}}, "failed": {"barrier for electrons": "an error in a change of 1.63 eV, against a bar of 0.50 and 1.60 for predicting no change"}}, "caveats": ["The hybrid's gaps of these glasses can miss those of real films by about 2 eV either way. Silica's is 9.9 eV against a measured 8.9 (Afanas'ev and Stesmans, 2000), and MgO's barriers on GaN are 2.3 eV for holes and 0.1 for electrons, against a measured 1.2 and 2.8 (Supardan and colleagues, 2019)."], "caution": "Some of these results are doubtful; see the notes after them.", "against_photoemission": "In this design's mean, the insulator's conduction edge over the channel's valence edge is 0.82 eV above one group's measured value, and the barrier for holes is 0.46 eV above one group's measured value.", "quench_ps": 13.8, "barriers_ev": {"electrons": 1.016, "holes": 1.509}, "r2scan_gap_at_one_k_point_ev": 2.307, "largest_force_left_ev_angstrom": 0.076, "structure_from_learned_potential": {"lattice_angstrom": [[9.567, 5.524, 0.0], [-9.567, 5.524, 0.0], [0.0, 0.0, 46.945]], "sites_fractional": [["Ga", 0.0005, 0.5022, 0.5982], ["Ga", 0.171, 0.8378, 0.5996], ["Ga", 0.0031, 0.0017, 0.5975], ["Ga", 0.169, 0.3375, 0.5982], ["Ga", 0.3344, 0.6686, 0.5967], ["Ga", 0.3351, 0.1668, 0.5971], ["Ga", 0.4968, 0.4957, 0.5952], ["Ga", 0.6717, 0.8325, 0.5968], ["Ga", 0.5036, 0.0015, 0.5968], ["Ga", 0.6665, 0.3349, 0.5971], ["Ga", 0.8333, 0.666, 0.5994], ["Ga", 0.8353, 0.1663, 0.5987], ["N", 0.1672, 0.6701, 0.5846], ["N", 0.3355, 0.9998, 0.5835], ["N", 0.1687, 0.1697, 0.5844], ["N", 0.3331, 0.5019, 0.5826], ["N", 0.505, 0.8348, 0.5842], ["N", 0.4997, 0.3312, 0.5825], ["N", 0.6671, 0.6629, 0.5839], ["N", 0.8367, 0.0021, 0.5836], ["N", 0.6709, 0.1689, 0.5847], ["N", 0.8338, 0.5016, 0.5842], ["N", 0.0014, 0.8331, 0.5854], ["N", 0.9997, 0.3346, 0.585], ["Ga", 0.1665, 0.6674, 0.5429], ["Ga", 0.3331, 0.9997, 0.5424], ["Ga", 0.1673, 0.1675, 0.5427], ["Ga", 0.333, 0.5, 0.5419], ["Ga", 0.5008, 0.8334, 0.5424], ["Ga", 0.4999, 0.3327, 0.5418], ["Ga", 0.6672, 0.666, 0.5424], ["Ga", 0.8341, 0.0007, 0.5424], ["Ga", 0.6677, 0.1672, 0.5427], ["Ga", 0.8333, 0.5005, 0.5428], ["Ga", 0.0003, 0.8329, 0.5432], ["Ga", 1.0, 0.3336, 0.543], ["N", 0.0, 0.5, 0.5287], ["N", 0.1667, 0.8333, 0.5287], ["N", 0.0, 0.0, 0.5287], ["N", 0.1667, 0.3333, 0.5287], ["N", 0.3333, 0.6667, 0.5287], ["N", 0.3333, 0.1667, 0.5287], ["N", 0.5, 0.5, 0.5287], ["N", 0.6667, 0.8333, 0.5287], ["N", 0.5, 0.0, 0.5287], ["N", 0.6667, 0.3333, 0.5287], ["N", 0.8333, 0.6667, 0.5287], ["N", 0.8333, 0.1667, 0.5287], ["Ga", 0.0, 0.5, 0.487], ["Ga", 0.1667, 0.8333, 0.487], ["Ga", 0.0, 0.0, 0.487], ["Ga", 0.1667, 0.3333, 0.487], ["Ga", 0.3333, 0.6667, 0.487], ["Ga", 0.3333, 0.1667, 0.487], ["Ga", 0.5, 0.5, 0.487], ["Ga", 0.6667, 0.8333, 0.487], ["Ga", 0.5, 0.0, 0.487], ["Ga", 0.6667, 0.3333, 0.487], ["Ga", 0.8333, 0.6667, 0.487], ["Ga", 0.8333, 0.1667, 0.487], ["N", 0.1667, 0.6667, 0.4734], ["N", 0.3333, 1.0, 0.4734], ["N", 0.1667, 0.1667, 0.4734], ["N", 0.3333, 0.5, 0.4734], ["N", 0.5, 0.8333, 0.4734], ["N", 0.5, 0.3333, 0.4734], ["N", 0.6667, 0.6667, 0.4734], ["N", 0.8333, 1.0, 0.4734], ["N", 0.6667, 0.1667, 0.4734], ["N", 0.8333, 0.5, 0.4734], ["N", 0.0, 0.8333, 0.4734], ["N", 1.0, 0.3333, 0.4734], ["Ga", 0.1667, 0.6667, 0.4317], ["Ga", 0.3333, 1.0, 0.4317], ["Ga", 0.1667, 0.1667, 0.4317], ["Ga", 0.3333, 0.5, 0.4317], ["Ga", 0.5, 0.8333, 0.4317], ["Ga", 0.5, 0.3333, 0.4317], ["Ga", 0.6667, 0.6667, 0.4317], ["Ga", 0.8333, 1.0, 0.4317], ["Ga", 0.6667, 0.1667, 0.4317], ["Ga", 0.8333, 0.5, 0.4317], ["Ga", 0.0, 0.8333, 0.4317], ["Ga", 1.0, 0.3333, 0.4317], ["N", 0.0, 0.5, 0.4181], ["N", 0.1667, 0.8333, 0.4181], ["N", 0.0, 0.0, 0.4181], ["N", 0.1667, 0.3333, 0.4181], ["N", 0.3333, 0.6667, 0.4181], ["N", 0.3333, 0.1667, 0.4181], ["N", 0.5, 0.5, 0.4181], ["N", 0.6667, 0.8333, 0.4181], ["N", 0.5, 0.0, 0.4181], ["N", 0.6667, 0.3333, 0.4181], ["N", 0.8333, 0.6667, 0.4181], ["N", 0.8333, 0.1667, 0.4181], ["Ga", 0.0, 0.5, 0.3764], ["Ga", 0.1667, 0.8333, 0.3764], ["Ga", 0.0, 0.0, 0.3764], ["Ga", 0.1667, 0.3333, 0.3764], ["Ga", 0.3333, 0.6667, 0.3764], ["Ga", 0.3333, 0.1667, 0.3764], ["Ga", 0.5, 0.5, 0.3764], ["Ga", 0.6667, 0.8333, 0.3764], ["Ga", 0.5, 0.0, 0.3764], ["Ga", 0.6667, 0.3333, 0.3764], ["Ga", 0.8333, 0.6667, 0.3764], ["Ga", 0.8333, 0.1667, 0.3764], ["N", 0.1667, 0.6667, 0.3627], ["N", 0.3333, 1.0, 0.3627], ["N", 0.1667, 0.1667, 0.3627], ["N", 0.3333, 0.5, 0.3627], ["N", 0.5, 0.8333, 0.3627], ["N", 0.5, 0.3333, 0.3627], ["N", 0.6667, 0.6667, 0.3627], ["N", 0.8333, 1.0, 0.3627], ["N", 0.6667, 0.1667, 0.3627], ["N", 0.8333, 0.5, 0.3627], ["N", 0.0, 0.8333, 0.3627], ["N", 1.0, 0.3333, 0.3627], ["H", 0.3333, 1.0, 0.341], ["H", 0.1667, 0.1667, 0.341], ["H", 0.3333, 0.5, 0.341], ["H", 0.5, 0.8333, 0.341], ["H", 0.6667, 0.6667, 0.341], ["H", 0.6667, 0.1667, 0.341], ["H", 0.8333, 0.5, 0.341], ["H", 0.0, 0.8333, 0.341], ["H", 1.0, 0.3333, 0.341], ["Ga", 0.9993, 0.5022, 0.999], ["Ga", 0.1709, 0.8367, 0.9968], ["Ga", 0.9951, 0.0001, 0.0003], ["Ga", 0.1649, 0.3371, 0.003], ["Ga", 0.3311, 0.666, 0.0018], ["Ga", 0.3229, 0.1647, 0.0008], ["Ga", 0.497, 0.4982, 0.9987], ["Ga", 0.6663, 0.8347, 0.0011], ["Ga", 0.5015, 0.0053, 0.0017], ["Ga", 0.6695, 0.3336, 0.9999], ["Ga", 0.8352, 0.6677, 0.9988], ["Ga", 0.8322, 0.167, 0.0017], ["N", 0.1641, 0.6694, 0.0133], ["N", 0.3309, 0.0017, 0.0139], ["N", 0.1613, 0.1674, 0.0149], ["N", 0.3353, 0.5012, 0.0146], ["N", 0.4978, 0.835, 0.0135], ["N", 0.4977, 0.3305, 0.0119], ["N", 0.6654, 0.6642, 0.0124], ["N", 0.8317, 0.9997, 0.0154], ["N", 0.6673, 0.1696, 0.0149], ["N", 0.8338, 0.5017, 0.0139], ["N", 0.0028, 0.8355, 0.0119], ["N", 0.9977, 0.3374, 0.0142], ["Ga", 0.1655, 0.6674, 0.0548], ["Ga", 0.3321, 0.9995, 0.0551], ["Ga", 0.1658, 0.1661, 0.0559], ["Ga", 0.3344, 0.5002, 0.0557], ["Ga", 0.5, 0.8337, 0.0554], ["Ga", 0.5, 0.3329, 0.0545], ["Ga", 0.6668, 0.6659, 0.0546], ["Ga", 0.8336, 0.0001, 0.0559], ["Ga", 0.667, 0.1675, 0.0558], ["Ga", 0.8339, 0.5004, 0.055], ["Ga", 0.001, 0.8336, 0.0542], ["Ga", 0.9993, 0.3344, 0.0555], ["N", 0.0, 0.5, 0.069], ["N", 0.1667, 0.8333, 0.069], ["N", 0.0, 0.0, 0.069], ["N", 0.1667, 0.3333, 0.069], ["N", 0.3333, 0.6667, 0.069], ["N", 0.3333, 0.1667, 0.069], ["N", 0.5, 0.5, 0.069], ["N", 0.6667, 0.8333, 0.069], ["N", 0.5, 0.0, 0.069], ["N", 0.6667, 0.3333, 0.069], ["N", 0.8333, 0.6667, 0.069], ["N", 0.8333, 0.1667, 0.069], ["Ga", 0.0, 0.5, 0.1106], ["Ga", 0.1667, 0.8333, 0.1106], ["Ga", 0.0, 0.0, 0.1106], ["Ga", 0.1667, 0.3333, 0.1106], ["Ga", 0.3333, 0.6667, 0.1106], ["Ga", 0.3333, 0.1667, 0.1106], ["Ga", 0.5, 0.5, 0.1106], ["Ga", 0.6667, 0.8333, 0.1106], ["Ga", 0.5, 0.0, 0.1106], ["Ga", 0.6667, 0.3333, 0.1106], ["Ga", 0.8333, 0.6667, 0.1106], ["Ga", 0.8333, 0.1667, 0.1106], ["N", 0.1667, 0.6667, 0.1243], ["N", 0.3333, 1.0, 0.1243], ["N", 0.1667, 0.1667, 0.1243], ["N", 0.3333, 0.5, 0.1243], ["N", 0.5, 0.8333, 0.1243], ["N", 0.5, 0.3333, 0.1243], ["N", 0.6667, 0.6667, 0.1243], ["N", 0.8333, 1.0, 0.1243], ["N", 0.6667, 0.1667, 0.1243], ["N", 0.8333, 0.5, 0.1243], ["N", 0.0, 0.8333, 0.1243], ["N", 1.0, 0.3333, 0.1243], ["Ga", 0.1667, 0.6667, 0.166], ["Ga", 0.3333, 1.0, 0.166], ["Ga", 0.1667, 0.1667, 0.166], ["Ga", 0.3333, 0.5, 0.166], ["Ga", 0.5, 0.8333, 0.166], ["Ga", 0.5, 0.3333, 0.166], ["Ga", 0.6667, 0.6667, 0.166], ["Ga", 0.8333, 1.0, 0.166], ["Ga", 0.6667, 0.1667, 0.166], ["Ga", 0.8333, 0.5, 0.166], ["Ga", 0.0, 0.8333, 0.166], ["Ga", 1.0, 0.3333, 0.166], ["N", 0.0, 0.5, 0.1796], ["N", 0.1667, 0.8333, 0.1796], ["N", 0.0, 0.0, 0.1796], ["N", 0.1667, 0.3333, 0.1796], ["N", 0.3333, 0.6667, 0.1796], ["N", 0.3333, 0.1667, 0.1796], ["N", 0.5, 0.5, 0.1796], ["N", 0.6667, 0.8333, 0.1796], ["N", 0.5, 0.0, 0.1796], ["N", 0.6667, 0.3333, 0.1796], ["N", 0.8333, 0.6667, 0.1796], ["N", 0.8333, 0.1667, 0.1796], ["Ga", 0.0, 0.5, 0.2213], ["Ga", 0.1667, 0.8333, 0.2213], ["Ga", 0.0, 0.0, 0.2213], ["Ga", 0.1667, 0.3333, 0.2213], ["Ga", 0.3333, 0.6667, 0.2213], ["Ga", 0.3333, 0.1667, 0.2213], ["Ga", 0.5, 0.5, 0.2213], ["Ga", 0.6667, 0.8333, 0.2213], ["Ga", 0.5, 0.0, 0.2213], ["Ga", 0.6667, 0.3333, 0.2213], ["Ga", 0.8333, 0.6667, 0.2213], ["Ga", 0.8333, 0.1667, 0.2213], ["N", 0.1667, 0.6667, 0.2349], ["N", 0.3333, 1.0, 0.2349], ["N", 0.1667, 0.1667, 0.2349], ["N", 0.3333, 0.5, 0.2349], ["N", 0.5, 0.8333, 0.2349], ["N", 0.5, 0.3333, 0.2349], ["N", 0.6667, 0.6667, 0.2349], ["N", 0.8333, 1.0, 0.2349], ["N", 0.6667, 0.1667, 0.2349], ["N", 0.8333, 0.5, 0.2349], ["N", 0.0, 0.8333, 0.2349], ["N", 1.0, 0.3333, 0.2349], ["H", 0.3333, 1.0, 0.2567], ["H", 0.1667, 0.1667, 0.2567], ["H", 0.3333, 0.5, 0.2567], ["H", 0.5, 0.8333, 0.2567], ["H", 0.6667, 0.6667, 0.2567], ["H", 0.6667, 0.1667, 0.2567], ["H", 0.8333, 0.5, 0.2567], ["H", 0.0, 0.8333, 0.2567], ["H", 1.0, 0.3333, 0.2567], ["O", 0.3531, 0.878, 0.6898], ["O", 0.9798, 0.0172, 0.9613], ["O", 0.8408, 0.1438, 0.6384], ["O", 0.3378, 0.6589, 0.6355], ["O", 0.0757, 0.086, 0.8243], ["Ta", 0.9169, 0.0636, 0.6614], ["O", 0.6249, 0.7006, 0.7778], ["O", 0.0438, 0.1911, 0.6889], ["O", 0.2596, 0.1273, 0.9611], ["O", 0.9821, 0.547, 0.8567], ["O", 0.3428, 0.3517, 0.6796], ["O", 0.243, 0.512, 0.6939], ["O", 0.1257, 0.5706, 0.7411], ["O", 0.2942, 0.8262, 0.7463], ["O", 0.3263, 0.5556, 0.7725], ["O", 0.7125, 0.7715, 0.8334], ["Ta", 0.0341, 0.7082, 0.8753], ["Ta", 0.3653, 0.9956, 0.659], ["O", 0.4386, 0.1025, 0.7504], ["O", 0.108, 0.6781, 0.6883], ["O", 0.355, 0.1618, 0.636], ["O", 0.6789, 0.519, 0.9174], ["O", 0.8562, 0.6528, 0.9603], ["Ta", 0.9522, 0.1582, 0.8319], ["O", 0.1004, 0.3083, 0.8048], ["Ta", 0.2097, 0.3085, 0.7105], ["O", 0.4427, 0.5117, 0.894], ["O", 0.2234, 0.86, 0.9579], ["Ta", 0.1841, 0.6146, 0.9342], ["O", 0.0435, 0.6651, 0.9137], ["Ta", 0.4351, 0.2693, 0.7474], ["O", 0.5257, 0.661, 0.6719], ["O", 0.8376, 0.6682, 0.6397], ["O", 0.4627, 0.7593, 0.8195], ["O", 0.5959, 0.2436, 0.857], ["O", 0.7173, 0.3643, 0.9613], ["O", 0.5835, 0.7976, 0.8793], ["Ta", 0.1242, 0.4585, 0.7712], ["O", 0.8011, 0.9076, 0.6846], ["O", 0.0909, 0.28, 0.8627], ["O", 0.5922, 0.3668, 0.7236], ["O", 0.5064, 0.0552, 0.9639], ["O", 0.1196, 0.3277, 0.7441], ["Ta", 0.1249, 0.1874, 0.94], ["O", 0.3266, 0.8989, 0.8073], ["O", 0.8078, 0.8661, 0.9125], ["O", 0.5009, 0.9999, 0.6363], ["O", 0.5613, 0.1161, 0.8012], ["O", 0.5967, 0.3465, 0.777], ["Ta", 0.7469, 0.5496, 0.7164], ["O", 0.833, 0.5762, 0.7545], ["O", 0.4681, 0.2403, 0.9269], ["Ta", 0.4948, 0.8947, 0.8941], ["O", 0.3348, 0.2765, 0.7814], ["Ta", 0.784, 0.4445, 0.7843], ["O", 0.4711, 0.4721, 0.9596], ["O", 0.6522, 0.01, 0.9155], ["O", 0.438, 0.7217, 0.723], ["O", 0.4748, 0.9478, 0.856], ["O", 0.1984, 0.8712, 0.6388], ["O", 0.1564, 0.5998, 0.8047], ["Ta", 0.3667, 0.0447, 0.9416], ["O", 0.1505, 0.3266, 0.964], ["O", 0.9716, 0.1464, 0.9182], ["O", 0.0183, 0.0202, 0.6373], ["O", 0.345, 0.7459, 0.9124], ["O", 0.8692, 0.7112, 0.6915], ["O", 0.1834, 0.3713, 0.6366], ["O", 0.4011, 0.4355, 0.7346], ["O", 0.818, 0.1473, 0.9636], ["Ta", 0.3344, 0.5165, 0.6572], ["O", 0.7982, 0.0255, 0.8082], ["Ta", 0.4679, 0.0922, 0.8342], ["O", 0.2004, 0.8094, 0.8558], ["O", 0.8514, 0.2566, 0.8448], ["Ta", 0.713, 0.7233, 0.6662], ["Ta", 0.281, 0.719, 0.8304], ["O", 0.6422, 0.3433, 0.6356], ["Ta", 0.7942, 0.3729, 0.8588], ["O", 0.2597, 0.1811, 0.7255], ["Ta", 0.5023, 0.3305, 0.6597], ["Ta", 0.4844, 0.4169, 0.9232], ["Ta", 0.4275, 0.9525, 0.772], ["Ta", 0.8276, 0.5046, 0.9369], ["O", 0.2685, 0.5931, 0.8595], ["O", 0.4637, 0.4626, 0.634], ["O", 0.6808, 0.8543, 0.9629], ["Ta", 0.7725, 0.8382, 0.8737], ["O", 0.7238, 0.8297, 0.6338], ["O", 0.5633, 0.904, 0.7712], ["O", 0.4595, 0.169, 0.6818], ["O", 0.9123, 0.3837, 0.7784], ["O", 0.8418, 0.4659, 0.6932], ["O", 0.9854, 0.5224, 0.6367], ["Ta", 0.2582, 0.7066, 0.7132], ["Ta", 0.9443, 0.6037, 0.6668], ["O", 0.6541, 0.6499, 0.7256], ["O", 0.2969, 0.6291, 0.9639], ["Ta", 0.6445, 0.8344, 0.8043], ["O", 0.3322, 0.1436, 0.8315], ["O", 0.342, 0.3972, 0.8423], ["Ta", 0.2497, 0.2521, 0.8165], ["O", 0.1653, 0.4722, 0.9109], ["O", 0.0081, 0.518, 0.9582], ["O", 0.3831, 0.9884, 0.9054], ["O", 0.8673, 0.0207, 0.8628], ["O", 0.8156, 0.4021, 0.8984], ["Ta", 0.2558, 0.4294, 0.8777], ["O", 0.7795, 0.4691, 0.8238], ["Ta", 0.7967, 0.0039, 0.9392], ["O", 0.6361, 0.5095, 0.6778], ["O", 0.8982, 0.7568, 0.8705], ["O", 0.2628, 0.2832, 0.9107], ["Ta", 0.4892, 0.6232, 0.7468]]}, "structure_after_r2scan": {"lattice_angstrom": [[9.567, 5.524, 0.0], [-9.567, 5.524, 0.0], [0.0, 0.0, 46.945]], "sites_fractional": [["Ga", 0.9997, 0.5006, 0.5981], ["Ga", 0.1701, 0.8362, 0.5994], ["Ga", 0.0024, 0.0003, 0.5974], ["Ga", 0.1687, 0.336, 0.5981], ["Ga", 0.334, 0.6666, 0.5966], ["Ga", 0.3347, 0.1651, 0.5972], ["Ga", 0.4964, 0.494, 0.5952], ["Ga", 0.6699, 0.8295, 0.5961], ["Ga", 0.5026, 0.9995, 0.5964], ["Ga", 0.666, 0.3334, 0.5971], ["Ga", 0.8326, 0.6646, 0.5992], ["Ga", 0.8346, 0.1644, 0.5988], ["N", 0.1669, 0.6685, 0.5847], ["N", 0.3348, 0.9985, 0.5835], ["N", 0.1685, 0.1681, 0.5845], ["N", 0.333, 0.5004, 0.5826], ["N", 0.5037, 0.8329, 0.584], ["N", 0.4991, 0.3294, 0.5825], ["N", 0.6666, 0.6605, 0.5834], ["N", 0.8359, 0.0002, 0.5837], ["N", 0.6704, 0.1673, 0.5847], ["N", 0.8332, 0.5001, 0.5841], ["N", 0.0009, 0.8321, 0.5853], ["N", 0.9992, 0.3331, 0.585], ["Ga", 0.1664, 0.6673, 0.5429], ["Ga", 0.333, 0.9996, 0.5423], ["Ga", 0.1673, 0.1674, 0.5427], ["Ga", 0.333, 0.4999, 0.5418], ["Ga", 0.5005, 0.8331, 0.5423], ["Ga", 0.4998, 0.3325, 0.5418], ["Ga", 0.6671, 0.6654, 0.5422], ["Ga", 0.8341, 0.0007, 0.5424], ["Ga", 0.6677, 0.1672, 0.5427], ["Ga", 0.8333, 0.5004, 0.5427], ["Ga", 0.0001, 0.8328, 0.5431], ["Ga", 0.9999, 0.3334, 0.543], ["N", 0.0, 0.5, 0.5287], ["N", 0.1667, 0.8333, 0.5287], ["N", 0.0, 0.0, 0.5287], ["N", 0.1667, 0.3333, 0.5287], ["N", 0.3333, 0.6667, 0.5287], ["N", 0.3333, 0.1667, 0.5287], ["N", 0.5, 0.5, 0.5287], ["N", 0.6667, 0.8333, 0.5287], ["N", 0.5, 0.0, 0.5287], ["N", 0.6667, 0.3333, 0.5287], ["N", 0.8333, 0.6667, 0.5287], ["N", 0.8333, 0.1667, 0.5287], ["Ga", 0.0, 0.5, 0.487], ["Ga", 0.1667, 0.8333, 0.487], ["Ga", 0.0, 0.0, 0.487], ["Ga", 0.1667, 0.3333, 0.487], ["Ga", 0.3333, 0.6667, 0.487], ["Ga", 0.3333, 0.1667, 0.487], ["Ga", 0.5, 0.5, 0.487], ["Ga", 0.6667, 0.8333, 0.487], ["Ga", 0.5, 0.0, 0.487], ["Ga", 0.6667, 0.3333, 0.487], ["Ga", 0.8333, 0.6667, 0.487], ["Ga", 0.8333, 0.1667, 0.487], ["N", 0.1667, 0.6667, 0.4734], ["N", 0.3333, 1.0, 0.4734], ["N", 0.1667, 0.1667, 0.4734], ["N", 0.3333, 0.5, 0.4734], ["N", 0.5, 0.8333, 0.4734], ["N", 0.5, 0.3333, 0.4734], ["N", 0.6667, 0.6667, 0.4734], ["N", 0.8333, 1.0, 0.4734], ["N", 0.6667, 0.1667, 0.4734], ["N", 0.8333, 0.5, 0.4734], ["N", 0.0, 0.8333, 0.4734], ["N", 1.0, 0.3333, 0.4734], ["Ga", 0.1667, 0.6667, 0.4317], ["Ga", 0.3333, 1.0, 0.4317], ["Ga", 0.1667, 0.1667, 0.4317], ["Ga", 0.3333, 0.5, 0.4317], ["Ga", 0.5, 0.8333, 0.4317], ["Ga", 0.5, 0.3333, 0.4317], ["Ga", 0.6667, 0.6667, 0.4317], ["Ga", 0.8333, 1.0, 0.4317], ["Ga", 0.6667, 0.1667, 0.4317], ["Ga", 0.8333, 0.5, 0.4317], ["Ga", 0.0, 0.8333, 0.4317], ["Ga", 1.0, 0.3333, 0.4317], ["N", 0.0, 0.5, 0.4181], ["N", 0.1667, 0.8333, 0.4181], ["N", 0.0, 0.0, 0.4181], ["N", 0.1667, 0.3333, 0.4181], ["N", 0.3333, 0.6667, 0.4181], ["N", 0.3333, 0.1667, 0.4181], ["N", 0.5, 0.5, 0.4181], ["N", 0.6667, 0.8333, 0.4181], ["N", 0.5, 0.0, 0.4181], ["N", 0.6667, 0.3333, 0.4181], ["N", 0.8333, 0.6667, 0.4181], ["N", 0.8333, 0.1667, 0.4181], ["Ga", 0.0, 0.5, 0.3764], ["Ga", 0.1667, 0.8333, 0.3764], ["Ga", 0.0, 0.0, 0.3764], ["Ga", 0.1667, 0.3333, 0.3764], ["Ga", 0.3333, 0.6667, 0.3764], ["Ga", 0.3333, 0.1667, 0.3764], ["Ga", 0.5, 0.5, 0.3764], ["Ga", 0.6667, 0.8333, 0.3764], ["Ga", 0.5, 0.0, 0.3764], ["Ga", 0.6667, 0.3333, 0.3764], ["Ga", 0.8333, 0.6667, 0.3764], ["Ga", 0.8333, 0.1667, 0.3764], ["N", 0.1667, 0.6667, 0.3627], ["N", 0.3333, 1.0, 0.3627], ["N", 0.1667, 0.1667, 0.3627], ["N", 0.3333, 0.5, 0.3627], ["N", 0.5, 0.8333, 0.3627], ["N", 0.5, 0.3333, 0.3627], ["N", 0.6667, 0.6667, 0.3627], ["N", 0.8333, 1.0, 0.3627], ["N", 0.6667, 0.1667, 0.3627], ["N", 0.8333, 0.5, 0.3627], ["N", 0.0, 0.8333, 0.3627], ["N", 1.0, 0.3333, 0.3627], ["H", 0.3333, 1.0, 0.341], ["H", 0.1667, 0.1667, 0.341], ["H", 0.3333, 0.5, 0.341], ["H", 0.5, 0.8333, 0.341], ["H", 0.6667, 0.6667, 0.341], ["H", 0.6667, 0.1667, 0.341], ["H", 0.8333, 0.5, 0.341], ["H", 0.0, 0.8333, 0.341], ["H", 1.0, 0.3333, 0.341], ["Ga", 0.9993, 0.5014, 0.9991], ["Ga", 0.1711, 0.8371, 0.997], ["Ga", 0.9954, 0.9999, 0.0003], ["Ga", 0.165, 0.3367, 0.0027], ["Ga", 0.3312, 0.6658, 0.0015], ["Ga", 0.3234, 0.1645, 0.0007], ["Ga", 0.4972, 0.498, 0.9986], ["Ga", 0.6667, 0.8344, 0.0008], ["Ga", 0.5018, 0.0052, 0.0018], ["Ga", 0.6698, 0.3336, 0.0], ["Ga", 0.8354, 0.667, 0.9987], ["Ga", 0.8324, 0.1666, 0.0014], ["N", 0.1644, 0.6692, 0.0131], ["N", 0.3316, 0.0021, 0.0139], ["N", 0.1618, 0.1673, 0.0148], ["N", 0.3354, 0.5009, 0.0144], ["N", 0.4981, 0.8346, 0.0133], ["N", 0.4981, 0.3305, 0.012], ["N", 0.6659, 0.6641, 0.0123], ["N", 0.8319, 0.9995, 0.0152], ["N", 0.6679, 0.1695, 0.0148], ["N", 0.8343, 0.5015, 0.0139], ["N", 0.0027, 0.835, 0.0119], ["N", 0.9981, 0.3368, 0.0141], ["Ga", 0.1655, 0.6673, 0.0548], ["Ga", 0.3323, 0.9997, 0.0552], ["Ga", 0.1658, 0.1662, 0.0559], ["Ga", 0.3343, 0.5002, 0.0557], ["Ga", 0.5, 0.8337, 0.0553], ["Ga", 0.4999, 0.3329, 0.0546], ["Ga", 0.6669, 0.666, 0.0546], ["Ga", 0.8335, 0.0001, 0.0559], ["Ga", 0.6671, 0.1675, 0.0558], ["Ga", 0.8339, 0.5005, 0.0551], ["Ga", 0.0009, 0.8334, 0.0543], ["Ga", 0.9993, 0.3342, 0.0555], ["N", 0.0, 0.5, 0.069], ["N", 0.1667, 0.8333, 0.069], ["N", 0.0, 0.0, 0.069], ["N", 0.1667, 0.3333, 0.069], ["N", 0.3333, 0.6667, 0.069], ["N", 0.3333, 0.1667, 0.069], ["N", 0.5, 0.5, 0.069], ["N", 0.6667, 0.8333, 0.069], ["N", 0.5, 0.0, 0.069], ["N", 0.6667, 0.3333, 0.069], ["N", 0.8333, 0.6667, 0.069], ["N", 0.8333, 0.1667, 0.069], ["Ga", 0.0, 0.5, 0.1106], ["Ga", 0.1667, 0.8333, 0.1106], ["Ga", 0.0, 0.0, 0.1106], ["Ga", 0.1667, 0.3333, 0.1106], ["Ga", 0.3333, 0.6667, 0.1106], ["Ga", 0.3333, 0.1667, 0.1106], ["Ga", 0.5, 0.5, 0.1106], ["Ga", 0.6667, 0.8333, 0.1106], ["Ga", 0.5, 0.0, 0.1106], ["Ga", 0.6667, 0.3333, 0.1106], ["Ga", 0.8333, 0.6667, 0.1106], ["Ga", 0.8333, 0.1667, 0.1106], ["N", 0.1667, 0.6667, 0.1243], ["N", 0.3333, 1.0, 0.1243], ["N", 0.1667, 0.1667, 0.1243], ["N", 0.3333, 0.5, 0.1243], ["N", 0.5, 0.8333, 0.1243], ["N", 0.5, 0.3333, 0.1243], ["N", 0.6667, 0.6667, 0.1243], ["N", 0.8333, 1.0, 0.1243], ["N", 0.6667, 0.1667, 0.1243], ["N", 0.8333, 0.5, 0.1243], ["N", 0.0, 0.8333, 0.1243], ["N", 1.0, 0.3333, 0.1243], ["Ga", 0.1667, 0.6667, 0.166], ["Ga", 0.3333, 1.0, 0.166], ["Ga", 0.1667, 0.1667, 0.166], ["Ga", 0.3333, 0.5, 0.166], ["Ga", 0.5, 0.8333, 0.166], ["Ga", 0.5, 0.3333, 0.166], ["Ga", 0.6667, 0.6667, 0.166], ["Ga", 0.8333, 1.0, 0.166], ["Ga", 0.6667, 0.1667, 0.166], ["Ga", 0.8333, 0.5, 0.166], ["Ga", 0.0, 0.8333, 0.166], ["Ga", 1.0, 0.3333, 0.166], ["N", 0.0, 0.5, 0.1796], ["N", 0.1667, 0.8333, 0.1796], ["N", 0.0, 0.0, 0.1796], ["N", 0.1667, 0.3333, 0.1796], ["N", 0.3333, 0.6667, 0.1796], ["N", 0.3333, 0.1667, 0.1796], ["N", 0.5, 0.5, 0.1796], ["N", 0.6667, 0.8333, 0.1796], ["N", 0.5, 0.0, 0.1796], ["N", 0.6667, 0.3333, 0.1796], ["N", 0.8333, 0.6667, 0.1796], ["N", 0.8333, 0.1667, 0.1796], ["Ga", 0.0, 0.5, 0.2213], ["Ga", 0.1667, 0.8333, 0.2213], ["Ga", 0.0, 0.0, 0.2213], ["Ga", 0.1667, 0.3333, 0.2213], ["Ga", 0.3333, 0.6667, 0.2213], ["Ga", 0.3333, 0.1667, 0.2213], ["Ga", 0.5, 0.5, 0.2213], ["Ga", 0.6667, 0.8333, 0.2213], ["Ga", 0.5, 0.0, 0.2213], ["Ga", 0.6667, 0.3333, 0.2213], ["Ga", 0.8333, 0.6667, 0.2213], ["Ga", 0.8333, 0.1667, 0.2213], ["N", 0.1667, 0.6667, 0.2349], ["N", 0.3333, 1.0, 0.2349], ["N", 0.1667, 0.1667, 0.2349], ["N", 0.3333, 0.5, 0.2349], ["N", 0.5, 0.8333, 0.2349], ["N", 0.5, 0.3333, 0.2349], ["N", 0.6667, 0.6667, 0.2349], ["N", 0.8333, 1.0, 0.2349], ["N", 0.6667, 0.1667, 0.2349], ["N", 0.8333, 0.5, 0.2349], ["N", 0.0, 0.8333, 0.2349], ["N", 1.0, 0.3333, 0.2349], ["H", 0.3333, 1.0, 0.2567], ["H", 0.1667, 0.1667, 0.2567], ["H", 0.3333, 0.5, 0.2567], ["H", 0.5, 0.8333, 0.2567], ["H", 0.6667, 0.6667, 0.2567], ["H", 0.6667, 0.1667, 0.2567], ["H", 0.8333, 0.5, 0.2567], ["H", 0.0, 0.8333, 0.2567], ["H", 1.0, 0.3333, 0.2567], ["O", 0.3528, 0.8681, 0.6889], ["O", 0.9811, 0.0157, 0.9613], ["O", 0.8413, 0.1414, 0.6384], ["O", 0.3375, 0.6526, 0.6353], ["O", 0.0734, 0.0763, 0.8247], ["Ta", 0.9211, 0.0666, 0.6619], ["O", 0.6276, 0.6902, 0.7786], ["O", 0.0488, 0.1907, 0.6895], ["O", 0.2623, 0.1286, 0.9611], ["O", 0.9802, 0.5419, 0.8569], ["O", 0.3446, 0.3479, 0.6797], ["O", 0.2419, 0.5054, 0.694], ["O", 0.1264, 0.564, 0.7415], ["O", 0.2946, 0.8209, 0.7458], ["O", 0.326, 0.5481, 0.773], ["O", 0.7094, 0.7622, 0.8342], ["Ta", 0.0347, 0.7032, 0.8754], ["Ta", 0.3639, 0.9896, 0.6588], ["O", 0.4388, 0.0943, 0.7504], ["O", 0.1052, 0.671, 0.6888], ["O", 0.3541, 0.1573, 0.6361], ["O", 0.6797, 0.5165, 0.9171], ["O", 0.8548, 0.6487, 0.9601], ["Ta", 0.9504, 0.1493, 0.8316], ["O", 0.0988, 0.2986, 0.8047], ["Ta", 0.2132, 0.306, 0.7112], ["O", 0.4439, 0.5049, 0.8935], ["O", 0.222, 0.8627, 0.9582], ["Ta", 0.1803, 0.6034, 0.934], ["O", 0.0414, 0.6551, 0.9138], ["Ta", 0.434, 0.2607, 0.7477], ["O", 0.5233, 0.6551, 0.6725], ["O", 0.837, 0.664, 0.6394], ["O", 0.4611, 0.7485, 0.8194], ["O", 0.5951, 0.2311, 0.8565], ["O", 0.7147, 0.36, 0.9613], ["O", 0.5812, 0.7891, 0.8806], ["Ta", 0.1239, 0.4519, 0.7715], ["O", 0.8025, 0.906, 0.6832], ["O", 0.0913, 0.2691, 0.8624], ["O", 0.5886, 0.3619, 0.7232], ["O", 0.5067, 0.0499, 0.9636], ["O", 0.1201, 0.3209, 0.7446], ["Ta", 0.1246, 0.1852, 0.9403], ["O", 0.3265, 0.8891, 0.807], ["O", 0.8123, 0.8666, 0.9128], ["O", 0.4979, 0.9945, 0.6359], ["O", 0.5619, 0.1044, 0.8011], ["O", 0.6005, 0.3351, 0.7765], ["Ta", 0.7457, 0.5444, 0.7166], ["O", 0.8309, 0.5687, 0.7545], ["O", 0.4693, 0.2371, 0.9265], ["Ta", 0.4912, 0.8867, 0.8944], ["O", 0.3352, 0.2678, 0.7818], ["Ta", 0.7854, 0.4384, 0.7846], ["O", 0.4724, 0.4703, 0.9596], ["O", 0.6506, 0.0059, 0.9153], ["O", 0.436, 0.7124, 0.7232], ["O", 0.4718, 0.9348, 0.856], ["O", 0.1959, 0.8659, 0.6387], ["O", 0.1564, 0.5928, 0.8049], ["Ta", 0.3676, 0.0425, 0.9416], ["O", 0.1513, 0.3271, 0.9637], ["O", 0.9723, 0.1455, 0.9181], ["O", 0.0154, 0.0173, 0.6372], ["O", 0.3355, 0.7369, 0.9112], ["O", 0.8675, 0.7058, 0.6915], ["O", 0.1835, 0.3652, 0.6365], ["O", 0.4015, 0.4304, 0.7355], ["O", 0.8205, 0.1482, 0.9632], ["Ta", 0.3346, 0.5112, 0.6572], ["O", 0.798, 0.0165, 0.8077], ["Ta", 0.4654, 0.0798, 0.8339], ["O", 0.2004, 0.8024, 0.8556], ["O", 0.8541, 0.2525, 0.8444], ["Ta", 0.7108, 0.7187, 0.666], ["Ta", 0.2807, 0.7099, 0.8309], ["O", 0.6407, 0.3384, 0.6355], ["Ta", 0.7924, 0.3654, 0.8588], ["O", 0.2612, 0.175, 0.7255], ["Ta", 0.5022, 0.3253, 0.6601], ["Ta", 0.4853, 0.4133, 0.9234], ["Ta", 0.4288, 0.9439, 0.7719], ["Ta", 0.8264, 0.5, 0.937], ["O", 0.2659, 0.5804, 0.8593], ["O", 0.4636, 0.4583, 0.6339], ["O", 0.6804, 0.854, 0.9626], ["Ta", 0.7706, 0.8306, 0.8745], ["O", 0.7111, 0.8132, 0.633], ["O", 0.56, 0.8881, 0.7705], ["O", 0.4604, 0.1628, 0.6817], ["O", 0.9117, 0.3762, 0.7784], ["O", 0.8388, 0.4604, 0.6929], ["O", 0.9846, 0.5186, 0.6367], ["Ta", 0.2582, 0.7, 0.7131], ["Ta", 0.9429, 0.5995, 0.6668], ["O", 0.6518, 0.6444, 0.7254], ["O", 0.2986, 0.6299, 0.9635], ["Ta", 0.6442, 0.8244, 0.8047], ["O", 0.331, 0.1326, 0.8309], ["O", 0.343, 0.3864, 0.8427], ["Ta", 0.2479, 0.2426, 0.8168], ["O", 0.1638, 0.4622, 0.9107], ["O", 0.0056, 0.511, 0.9584], ["O", 0.3835, 0.9842, 0.9056], ["O", 0.8608, 0.0118, 0.8624], ["O", 0.8139, 0.3968, 0.8983], ["Ta", 0.2549, 0.4181, 0.8778], ["O", 0.7766, 0.4617, 0.8242], ["Ta", 0.7962, 0.0038, 0.9388], ["O", 0.6359, 0.5056, 0.6776], ["O", 0.8999, 0.7536, 0.8708], ["O", 0.262, 0.2769, 0.9105], ["Ta", 0.49, 0.6188, 0.7477]]}, "definitions": "The barrier for holes is the channel's valence edge less the insulator's, and that for electrons is the insulator's conduction edge less the channel's. By our own rule, the glass's valence edge passes over one filled level for every 20 anions, which in oxides usually puts it 0.2 to 0.7 eV under the highest, and with nitrogen can put it further. Its conduction edge passes over up to as many empty levels that are spread over fewer than ten atoms.", "notes_on_the_results": {"known_limit": "Against 12 measured cases on GaN and SiC, ten of this method's conduction edges were within about 0.8 eV, as often high as low. MgO's was about 3 eV too low, and that of an oxide of Al and Ti 1.5 eV too high. So a change in the barrier for electrons between insulators was no better than predicting none. "}, "run_times": ["r²SCAN and HSE06 on the channel's crystal (4 atoms): 11 s on 16 vCPUs (Intel Xeon).", "melt, quench and vibrations of the glass with PET-MAD, 6 runs (98 atoms): 900 to 1,981 s each on 4 vCPUs (AMD EPYC, Intel Xeon).", "r²SCAN relaxation of the glass in the DFT code, 6 runs (98 atoms): 135 to 507 s each on 16 vCPUs (AMD EPYC, Intel Xeon).", "levels of the glass in the DFT code, once with HSE06 and twice with dielectric-dependent PBE0, 6 runs (98 atoms): 205 to 414 s each on 16 vCPUs (AMD EPYC).", "melt and quench of the insulator on the channel with PET-MAD, 10 runs (282 atoms): 647 to 1,406 s each on 16 vCPUs (AMD EPYC, Intel Xeon).", "r²SCAN relaxation of the stack in the DFT code, 10 runs (372 atoms): 353 to 814 s each on 16 vCPUs (AMD EPYC, Intel Xeon)."]}